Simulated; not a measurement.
{"formula": "LaIr2", "space_group": "Fd-3m", "property": "relaxed structure and ground state", "method": {"name": "r²SCAN+rVV10", "program": "dft", "spin_orbit_shift_from": {"band gap": "r²SCAN+rVV10+SOC", "formation energy": "r²SCAN+rVV10+SOC"}, "in_general": "The crystal is relaxed with density functional theory in a plane-wave PAW code, using r²SCAN+rVV10, with spin. That is r²SCAN, a meta-GGA functional, with the nonlocal rVV10 term for dispersion forces. DFT starts from a learned potential's guess (PET-MAD or PET-OMat) where that lies near the starting structure, and from the starting structure too where the guess goes far. A few collinear magnetic orders are tried wherever a moment survives, and the relaxation keeps the starting symmetry unless such an order lowers it. All this is at 0 K, for perfectly ordered crystals, without zero-point energy, spin–orbit coupling or a Hubbard U."}, "values": {"volume_Å3_per_atom": 18.82, "density_g_per_cm3": 15.4, "formation_energy_eV_per_atom": -0.768, "cohesive_energy_eV_per_atom": 7.24, "band_gap_eV": 0.0, "formation_energy_with_spin_orbit_eV_per_atom": -0.763, "band_gap_with_spin_orbit_eV": 0.0, "magnetic_order": "none"}, "structure": {"origin_choice": 2, "cell": {"a": 7.672}, "sites": [["La", "8a", 0.125, 0.125, 0.125], ["Ir", "16d", 0.5, 0.5, 0.5]], "relaxed_in": "r²SCAN+rVV10", "starting_structure": "a measured one from the Crystallography Open Database", "before_relaxation": {"space_group": "Fd-3m", "origin_choice": 2, "cell": {"a": 7.686}, "sites": [["La", "8a", 0.125, 0.125, 0.125], ["Ir", "16d", 0.5, 0.5, 0.5]]}}, "measured": ["Measured at an unlisted temperature: a = 7.686 Å (Compton and Matthias, Acta Crystallographica 12, 651, 1959; COD 2310884). The relaxed volume is 0.6% smaller."], "notes_on_the_results": {"notes": ["Relaxed LaIr₂: space group Fd-3m, 6 atoms in the primitive cell, 18.82 Å³ per atom, 15.40 g/cm³", "Neighbours: La has 12 Ir at 3.18 Å and 4 La at 3.32 Å. Ir has 6 Ir at 2.71 Å and 6 La at 3.18 Å [icosahedron].", "Formation energy: −0.768 eV per atom, from double hcp La (space group P6_3/mmc) and fcc Ir (space group Fm-3m).", "Cohesive energy: 7.24 eV per atom, from free atoms. The elements' own are La 4.23, Ir 7.60. The calculated values leave out spin–orbit coupling, which lowers the cohesive energy of this crystal by 0.52 eV per atom, to 6.72. That estimate combines the change in its formation energy with those in the elements' own cohesive energies.", "Magnetism: no moments. No lower state came from starting with parallel spins.", "Band gap (r²SCAN+rVV10): none, so it is a metal. The density of states at the Fermi level, averaged over about 0.1 eV, is 0.31 per eV per atom.", "In r²SCAN+rVV10 it is a metal with spin–orbit coupling and without it. The coupling raises the density of states at the Fermi level by 0.25 per eV per atom, to 0.56.", "In r²SCAN+rVV10 the coupling raises the formation energy by 0.005 eV per atom, to −0.763."]}, "run_times": {"this_calculation": ["r²SCAN+rVV10 single point, 5 runs (6 atoms): from 6 s (7×7×7 k-mesh, light settings) to 11 s (7×7×7 k-mesh, spin-polarised, light settings) on 4 vCPUs (AMD EPYC), summing to 44 s.", "r²SCAN+rVV10 relaxation (6 atoms, 7×7×7 k-mesh, 5 steps): 12 s on 4 vCPUs (AMD EPYC).", "r²SCAN+rVV10 single point with band energies (6 atoms, 432 k-points, bands at 72 k-points): 13 s on 4 vCPUs (AMD EPYC).", "r²SCAN+rVV10 single point with density of states (6 atoms, 6×6×6 k-mesh, 12×12×12 k-mesh for the density of states): 10 s on 4 vCPUs (AMD EPYC).", "r²SCAN+rVV10+SOC single point with density of states (6 atoms, 6×6×6 k-mesh, 12×12×12 k-mesh for the density of states): 7 s on 16 vCPUs (AMD EPYC).", "Together these used 7.1 vCPU-minutes."]}}